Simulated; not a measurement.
{"formula": "Ni3OF5", "space_group": "Amm2", "property": "refractive index and optical absorption", "method": {"name": "r²SCAN+U by independent particles, moved to HSE06's gap, without excitons, local fields, phonons or spin–orbit coupling", "program": "dft", "known_error": "We have no test on magnets, and in our tests on 54 other crystals with direct gaps over 1.2 eV, it missed the refractive index measured below the gap by 3% on average."}, "notes": ["The onsets share the error of HSE06's gap. In our tests on 44 magnetic insulators of 3d metals, HSE06 missed the measured gap, mostly an edge of absorption, by 0.7 eV on average, and was usually too wide.", "The remaining notes are on the crystal's structure and ground state.", "In our tests on five chlorides and bromides, the gap in r²SCAN with a U was up to 1.5 eV too narrow. We have tested no fluoride, whose gap may be several eV too narrow.", "r²SCAN+U can choose the wrong magnetic order, or give one to a crystal that really has none."], "caution": "Some of these results are doubtful; see the notes after them.", "values": {"refractive_index_at_long_wavelengths": 1.69, "electronic_permittivity": 2.85, "refractive_index_at_589_nm": 1.75, "refractive_index_at_589_nm_by_polarisation": {"along a": 1.77, "along b": 1.62, "along c": 1.85}, "birefringence_at_long_wavelengths": 0.168, "birefringence_at_589_nm": 0.231, "abbe_number": null, "onset_of_direct_absorption_at_1_per_μm_eV": 2.89, "onset_above_band_gap_eV": 0.3, "onset_of_direct_absorption_at_10_per_μm_eV": 3.36, "direct_absorption_at_589_nm_per_μm": 0, "efficiency_of_an_ideal_solar_cell_0.5_μm_thick_by_direct_absorption_percent": 5.3}, "structure": {"cell": {"a": 9.164, "b": 6.65, "c": 6.508}, "sites": [["Ni", "2a", 0, 0, 0], ["Ni", "2b", 0.5, 0, 0.4969], ["Ni", "4c", 0.1712, 0, 0.4986], ["Ni", "4c", 0.3332, 0, 0.0178], ["O", "4c", 0.3336, 0, 0.3112], ["F", "2a", 0, 0, 0.3046], ["F", "2a", 0, 0, 0.6944], ["F", "4c", 0.3348, 0, 0.7095], ["F", "4e", 0.5, 0.1978, 0.0085], ["F", "8f", 0.1664, 0.1976, 0.0039]], "relaxed_in": "r²SCAN+U (U = 2.4 eV on Ni)", "starting_structure": "a calculated one from the Alexandria database"}, "ground_state": {"method": "r²SCAN+U", "program": "dft", "energy_above_hull_meV_per_atom": 68, "magnetic_order": "antiferromagnetic"}, "notes_on_the_results": {"notes": ["Every transition is moved up by 1.48 eV, which makes the least direct gap 2.60 eV, as in HSE06. That is also its band gap.", "The transition across r²SCAN+U's least direct gap is forbidden or nearly so: its Kane energy 2|p|²/m is under 0.01 eV. No transition at that point up to 3.0 eV higher has a mean Kane energy of 1 eV.", "The polarisations' onsets lie close together: their spread, from where one reaches 1 per μm to where all do, is 0.04 eV.", "Up to 10 eV, the mean ε₂, smoothed by 0.1 eV, has peaks of 2.0 at 3.6 eV, 1.9 at 3.9 eV, 1.2 at 6.6 eV and 1.6 at 8.7 eV.", "The mean index rises by 0.0673 from 656 to 486 nm, for an Abbe number of 11.1, which doesn't count, since the crystal absorbs at or near those wavelengths.", "Sunlight (AM1.5G) offers 5.1 mA/cm² above the band gap of 2.60 eV, of which a film 500 nm thick on a mirror, with no reflection at its front, absorbs 2.5. With only the radiative loss of a perfect absorber with that gap, a film's efficiency would be 5.3%. That is as uncertain as the absorption near the edge.", "The shift exceeds the gap that it corrects, so the strength of the absorption near the edge is uncertain. Where that absorption is strong, the index is uncertain too, even at long wavelengths. In a magnet one shift for all transitions is crude, and those within an ion's own shell, which colour many such crystals, are missing."]}, "run_times": {"this_property": ["HSE06 single point with band energies (36 atoms, 24 k-points, bands at 5 k-points, spin-polarised): 82 s on 32 vCPUs (Intel Xeon).", "r²SCAN+U single point with independent-particle optics (36 atoms, 96 k-points, 48-point k-mesh for the optics, 343 bands, k·p interpolation between the k-points, spin-polarised): 2.2 min on 16 vCPUs (AMD EPYC).", "r²SCAN+U single point with independent-particle optics (36 atoms, 96 k-points, 1 k-point for the optics, 104 empty bands, spin-polarised): 92 s on 16 vCPUs (AMD EPYC).", "Together these used 1.7 vCPU-hours."]}}